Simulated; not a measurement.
{"formula": "SbO2F", "space_group": "C2/c", "property": "phonon spectrum", "method": {"name": "harmonic phonons by finite displacements in r²SCAN", "program": "The DFT code for the forces and phonopy 4.13 for the dynamical matrices, with our own scripts for the force constants, their interpolation and the sums", "known_error": "In our tests of r²SCAN on insulators without moments, the highest optical frequency at Γ, without any longitudinal shift, was typically 1.3% from the measured one (91 crystals) and the entropy at 298 K 1.2% (62), with nine in ten within about 6 and 4%, but one soft polar mode was 30% too low. Those tests had phonopy's usual interpolation, and not this one, which hasn't been tested against measurement. It's least sure for the softest sound waves, which it can make too stiff or too soft, and so for the displacements, above all in layers, chains or molecules."}, "notes": ["The force constants are from frozen waves at 6 distinct wavevectors, on a superlattice that is at least 9 Å across.", "The LO–TO splitting is from Born charges and ε∞ found by perturbation theory with r²SCAN.", "The optical frequencies at Γ are without the shift of the longitudinal modes.", "On a superlattice under 10 Å across the displacements may be off by 5% or more, since it has few of the long waves on which they rest.", "The sums over the modes are given whether or not the crystal survives to each temperature, and leave out anharmonicity and thermal expansion.", "An instability between the calculated wavevectors could be missed, as could a weak one to a uniform strain.", "The Debye temperature is that of a Debye spectrum with the same mean frequency, and can lie far from the usual one, which rests on the sound waves.", "Wavevectors q are in the reciprocal axes of the conventional cell.", "The values leave out spin–orbit coupling.", "The remaining notes are on the crystal's structure and ground state.", "The gap in r²SCAN is typically 20 to 30% too narrow, by our tests."], "caution": "The crystal's structure or ground state is in some doubt; see the notes after the results.", "structure": {"cell": {"a": 9.114, "b": 4.899, "c": 5.252, "beta": 120.86}, "sites": [["Sb", "4c", 0.25, 0.25, 0], ["O", "8f", 0.1867, 0.0707, 0.2545], ["F", "4e", 0, 0.6145, 0.25]], "relaxed_in": "r²SCAN", "starting_structure": "a calculated one from the Materials Project"}, "values": {"has_imaginary_modes": false, "highest_frequency_cm-1": 905, "optical_frequencies_at_gamma_cm-1": [175, 184, 190, 199, 210, 215, 265, 275, 293, 313, 336, 373, 395, 401, 434, 464, 475, 619, 802, 808, 860], "highest_longitudinal_frequency_at_gamma_cm-1": 905, "frequencies_at_zone_boundary_cm-1": {"q = (1, 0, 0)": [68, 70, 104, 166, 187, 197, 221, 226, 234, 261, 290, 291, 292, 343, 364, 397, 440, 480, 489, 521, 621, 802, 805, 869], "q = (1/2, 1/2, 1/2)": [69, 92, 111, 172, 178, 201, 209, 210, 239, 241, 298, 299, 331, 350, 392, 406, 411, 421, 476, 498, 795, 798, 819, 842], "q = (1/2, 1/2, 0)": [111, 138, 150, 164, 175, 175, 198, 214, 260, 267, 285, 299, 309, 318, 391, 404, 426, 438, 464, 470, 729, 730, 870, 874], "q = (0, 0, 1/2)": [128, 128, 160, 160, 195, 195, 214, 214, 240, 240, 292, 292, 332, 332, 401, 401, 411, 411, 474, 474, 737, 737, 874, 874], "q = (1, 0, 1/2)": [130, 130, 151, 151, 196, 196, 203, 203, 231, 231, 309, 309, 321, 321, 390, 390, 424, 424, 477, 477, 736, 736, 869, 869]}, "dispersion_cm-1": {"(ζ, 0, 0)": {"ζ = 0": [0, 0, 0, 175, 184, 195, 210, 215, 263, 275, 282, 293, 313, 336, 373, 401, 434, 462, 475, 571, 619, 802, 808, 860], "ζ = 1/4*": [22, 28, 65, 174, 194, 195, 206, 210, 259, 273, 284, 302, 305, 332, 369, 401, 435, 465, 476, 567, 620, 801, 807, 862], "ζ = 1/2*": [44, 51, 119, 175, 183, 192, 210, 212, 251, 270, 287, 289, 320, 324, 361, 399, 438, 472, 477, 553, 622, 801, 806, 865], "ζ = 3/4*": [61, 66, 131, 154, 189, 192, 217, 222, 241, 265, 283, 290, 304, 342, 357, 397, 440, 479, 481, 534, 622, 801, 805, 868], "ζ = 1": [68, 70, 104, 166, 187, 197, 221, 226, 234, 261, 290, 291, 292, 343, 364, 397, 440, 480, 489, 521, 621, 802, 805, 869]}, "(0, ζ, 0)": {"ζ = 0": [0, 0, 0, 184, 184, 190, 199, 210, 229, 265, 289, 293, 336, 348, 373, 395, 401, 464, 464, 475, 619, 802, 860, 905], "ζ = 1/4*": [43, 85, 92, 170, 181, 194, 205, 217, 235, 260, 278, 302, 327, 341, 386, 396, 405, 454, 464, 471, 657, 784, 864, 900], "ζ = 1/2*": [75, 144, 152, 165, 175, 181, 189, 221, 243, 266, 284, 301, 306, 337, 376, 414, 428, 437, 465, 469, 728, 731, 859, 888], "ζ = 3/4*": [93, 114, 118, 168, 173, 199, 211, 215, 252, 257, 288, 291, 296, 352, 362, 404, 429, 473, 477, 490, 659, 782, 831, 875], "ζ = 1": [68, 70, 104, 166, 187, 197, 221, 226, 234, 261, 290, 291, 292, 343, 364, 397, 440, 480, 489, 521, 621, 802, 805, 869]}, "(0, 0, ζ)": {"ζ = 0": [0, 0, 0, 175, 184, 191, 210, 215, 230, 275, 293, 313, 332, 336, 373, 401, 409, 434, 475, 492, 619, 808, 860, 887], "ζ = 1/8*": [37, 46, 58, 178, 180, 192, 208, 219, 235, 271, 290, 310, 335, 337, 375, 402, 408, 431, 474, 490, 631, 804, 862, 886], "ζ = 1/4*": [71, 90, 113, 167, 190, 191, 206, 222, 242, 261, 286, 304, 335, 336, 382, 405, 406, 425, 472, 486, 661, 790, 865, 883], "ζ = 3/8*": [102, 127, 152, 158, 182, 204, 209, 218, 243, 247, 287, 298, 334, 334, 392, 406, 407, 418, 471, 480, 699, 768, 870, 879], "ζ = 1/2": [128, 128, 160, 160, 195, 195, 214, 214, 240, 240, 292, 292, 332, 332, 401, 401, 411, 411, 474, 474, 737, 737, 874, 874]}}, "density_of_states": {"bin_width_cm-1": 50, "percent_of_modes": [0, 4, 7, 13, 13, 10, 10, 5, 11, 9, 0, 0, 1, 1, 2, 4, 3, 6, 0]}, "mean_frequency_cm-1": 368, "mean_frequency_by_element_cm-1": {"Sb": 238, "O": 467, "F": 299}, "debye_temperature_of_the_mean_frequency_K": 706, "widest_gap_cm-1": 50, "branch_groups": [{"branches": 20, "range_cm-1": [0, 569], "kinetic_energy_percent": {"O": 41, "F": 30, "Sb": 29}}, {"branches": 4, "range_cm-1": [619, 905], "kinetic_energy_percent": {"O": 94}}], "zero_point_energy_meV_per_atom": 68.4, "vibrational_free_energy_meV_per_atom": {"50 K": 68, "100 K": 67, "200 K": 59, "298 K": 43, "600 K": -42, "1000 K": -209}, "vibrational_entropy_J_per_K_mol_atoms": {"50 K": 0.9, "100 K": 4.2, "200 K": 12.1, "298 K": 18.9, "600 K": 33.8, "1000 K": 45.9}, "isochoric_heat_capacity_J_per_K_mol_atoms": {"50 K": 2.3, "100 K": 7.7, "200 K": 15.2, "298 K": 18.9, "600 K": 23.0, "1000 K": 24.2}, "isochoric_specific_heat_at_298_K_J_per_g_K": 0.438, "mean_on_site_force_constant_N_per_m": {"Sb": 586, "O": 263, "F": 114}, "rms_displacement_along_one_axis_at_298_K_Å": {"Sb": 0.059, "O": 0.085, "F": 0.091}, "rms_displacement_along_one_axis_at_0_K_Å": {"Sb": 0.029, "O": 0.057, "F": 0.059}, "rms_displacement_by_axis_at_298_K_Å": {"Sb": {"a": 0.064, "b": 0.057, "c": 0.053}, "O": {"a": 0.091, "b": 0.076, "c": 0.072}, "F": {"a": 0.086, "b": 0.092, "c": 0.106}}}, "ground_state": {"method": "r²SCAN", "program": "dft", "energy_above_hull_meV_per_atom": 40, "magnetic_order": "none"}, "notes_on_the_results": {"notes": ["For the interpolation, each force constant, apart from the dipoles' part, which is summed by Ewald's method, is shared among its pair's periodic images, with weights that fall as the seventh power of their distance, and the shares are then adjusted to meet Born and Huang's conditions of rotational invariance and zero stress. That leaves the modes at the superlattice's own wavevectors as they were calculated.", "The zone's boundary is listed only where a wave doubles the cell. The softest mode there has 81% of its kinetic energy on Sb and 19% on O, and moves the atoms mostly along c.", "The dispersion's lines are in the reciprocal axes of the conventional cell, and run from Γ up to the wave that doubles the primitive cell. A point with * is interpolated, which is least sure for the lowest branches, and can make a real mode imaginary, or an imaginary one real. At ζ = 0 the longitudinal modes have their shift for that direction. On a superlattice under 10 Å across, a low mode with * can be off by half or more, as one was in our test of HfVGe.", "The remaining notes are on the crystal's structure and ground state.", "The crystal lies 40 meV per atom above another structure of this formula, one from our own calculations in space group P2_1/c, whose strongest bonds, judged by their lengths, form layers."]}, "run_times": {"this_property": ["r²SCAN single point, 17 runs (8 atoms, 240 k-points): 11 to 36 s each on 4 vCPUs, summing to 6.8 min.", "r²SCAN single point, 47 runs (16 atoms, 120 k-points): 6 to 21 s each on 16 vCPUs, summing to 9.1 min.", "r²SCAN DFPT permittivity and Born charges with their ground state (8 atoms, 144 k-points, further k-points of its own for the field's response): 8 s on 16 vCPUs (AMD EPYC).", "phonopy, phonon spectrum and thermal properties from given force constants (8 atoms): 5 s on 4 vCPUs (Intel Xeon).", "phonopy, phonon spectrum and thermal properties from given force constants (8 atoms): 36 s on 1 vCPU (Intel Xeon).", "phonopy, phonon density of states from given force constants (8 atoms): 15 s on 1 vCPU (Intel Xeon).", "phonopy, phonon dispersion from given force constants (8 atoms): 1 s on 1 vCPU (Intel Xeon).", "Together these used 2.9 vCPU-hours."]}}